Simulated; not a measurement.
{"formula": "Ta2MoO6", "space_group": "P4_2/mnm", "property": "orbital make-up of the electronic states", "method": {"name": "r²SCAN+U (U = 2.7 eV on Mo), with Löwdin's projections of the states", "program": "our DFT code", "known_error": "In our tests on eleven compounds of Cr to Ni, VASP's U, which acts on other orbitals than our DFT code's, gave the d states 1 to 9 points more of the valence edge, in one made the lowest empty state another band's, and moved the d states' centre up by up to 0.4 eV and the anion's p down by up to 0.6 in the five where those were compared, while another choice of orbitals often changes a share by 10 to 60% of itself."}, "notes": ["Our DFT code projects the states on free atoms' orbitals, made orthogonal by Löwdin's method, and our own script averages over energy, so counts and shares are approximate.", "A shell's centre is the mean energy of the middle 80% of its filled states, over all its element's atoms, and its marks are the means around their 10% and 90% points. Its count includes its share of the bonds, so a formally empty shell has one too.", "What a shell has below the lowest energy that is counted, as in the 2s bands of N, O and F, is left out, so its count can be short.", "Energies are from the valence-band top, and states are counted down to −12 eV. A shell may have gaps between its marks, so its centre is a mean and needn't be a level. Weight in a distant band can pull a mark far out, and the centre too.", "The U lowers the filled states of the shell that it acts on and raises the empty ones, so these figures depend on its size.", "The shares of the highest filled and the lowest empty state are means over any states that are degenerate with them. Those within 0.3 eV can differ, since a flatter band nearby can outweigh that state.", "The rest of the states lies in shells that aren't named, such as most elements' outer s, or in no orbital, as between the atoms. Most metals' empty p shells aren't projected on, so their neighbours' counts and shares take in part of that weight.", "These states are calculated without spin–orbit coupling, which would split Ta 5d.", "The remaining notes are on the crystal's structure and ground state.", "The gap in r²SCAN+U may be too narrow, but a U on Mo or W can also open a gap in a crystal that is really a metal.", "r²SCAN+U can choose the wrong magnetic order, or give one to a crystal that really has none."], "caution": "The crystal's structure or ground state is in some doubt; see the notes after the results.", "values": {"filled_shells": {"Ta 5d": {"electrons_per_atom": 2.4, "centre_eV": -6.3, "lower_mark_eV": -8.0, "upper_mark_eV": -2.5}, "Mo 4d": {"electrons_per_atom": 4.4, "centre_eV": -2.8, "lower_mark_eV": -7.0, "upper_mark_eV": -0.6}, "O 2p": {"electrons_per_atom": 4.9, "centre_eV": -5.26, "lower_mark_eV": -7.6, "upper_mark_eV": -3.3}}, "shares_within_0.3_eV_of_the_valence_band_top_percent": {"Mo 4d": 59, "Ta 5d": 21, "O 2p": 18, "the rest": 2}, "shares_within_0.3_eV_of_the_conduction_band_bottom_percent": {"Ta 5d": 84, "Mo 4d": 9, "O 2p": 6, "the rest": 1}, "shares_of_the_highest_filled_state_percent": {"Mo 4d": 58, "Ta 5d": 21, "O 2p": 20, "the rest": 1}, "shares_of_the_lowest_empty_state_percent": {"Ta 5d": 85, "Mo 4d": 11, "O 2p": 4, "the rest": 1}}, "structure": {"cell": {"a": 4.923, "c": 8.869}, "sites": [["Ta", "4e", 0, 0, 0.3238], ["Mo", "2a", 0, 0, 0], ["O", "4f", 0.3149, 0.3149, 0], ["O", "8j", 0.2848, 0.2848, 0.3221]], "relaxed_in": "r²SCAN+U (U = 2.7 eV on Mo)", "starting_structure": "a guess, made by putting other elements into another crystal's structure, and relaxing or resizing it with learned potentials"}, "ground_state": {"method": "r²SCAN+U", "program": "our DFT code", "energy_above_hull_meV_per_atom": 80, "magnetic_order": "antiferromagnetic"}, "notes_on_the_results": {"notes": ["The remaining notes are on the crystal's structure and ground state.", "The lowest calculated mixture of competing phases rests on the fitted energy of Mo, with which that metal's compounds are usually off by 0.1 eV for each of its atoms, and seldom by over 0.3. Alloys and other metal-rich compounds of Mo are left out in r²SCAN+U, and one of them might lower the mixture."]}, "run_times": {"this_property": ["Our DFT code, r²SCAN+U single point with density of states (18 atoms, 144 k-points, 847-point k-mesh for the density of states, spin-polarised): 51 s on 16 vCPUs (AMD EPYC)."]}}